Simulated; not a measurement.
{"formula": "KSr2IrH8", "space_group": "P-3m1", "property": "electric field gradients and quadrupole couplings", "method": {"name": "r²SCAN", "program": "dft", "known_error": "These runs use's own PAW data, which differ from the ground state's."}, "notes": ["The gradients are for atoms at rest. Vzz is the tensor's principal value of largest size. A coupling is the size of eQVzz/h, for the isotope's tabulated quadrupole moment Q (Stone, IAEA, INDC(NDS)-0833, 2021). A site's number counts its element's sites in the structure's order.", "Spin–orbit coupling is left out, which can move the gradients at and beside Ir. In our tests it moved some heavy elements' by next to nothing, and Bi's in Bi₂Se₃ by over half.", "Our tests had no ²H.", "The remaining notes are on the crystal's structure and ground state.", "The gap in r²SCAN is typically 20 to 30% too narrow, by our tests."], "structure": {"cell": {"a": 5.097, "c": 7.1}, "sites": [["K", "1a", 0, 0, 0], ["Sr", "2d", "1/3", "2/3", 0.2959], ["Ir", "1b", 0, 0, 0.5], ["H", "2d", "1/3", "2/3", 0.9538], ["H", "6i", 0.1551, 0.8449, 0.6338]], "relaxed_in": "r²SCAN", "starting_structure": "a calculated one from the Alexandria database"}, "values": {"sites": {"K": {"Vzz_1e21_V_per_m2": -0.38, "asymmetry": 0.0, "isotope": "39K", "quadrupole_coupling_size_MHz": 0.561, "highest_NQR_line_MHz": 0.281}, "Sr": {"Vzz_1e21_V_per_m2": -1.14, "asymmetry": 0.0, "isotope": "87Sr", "quadrupole_coupling_size_MHz": 8.38, "highest_NQR_line_MHz": 1.4}, "Ir": {"Vzz_1e21_V_per_m2": -1.52, "asymmetry": 0.0, "Vzz_axis": "along c", "isotope": "191Ir", "quadrupole_coupling_size_MHz": 30.1, "highest_NQR_line_MHz": 15.0}, "H1": {"Vzz_1e21_V_per_m2": 0.142, "asymmetry": 0.0, "isotope": "2H", "quadrupole_coupling_size_MHz": 0.0098, "highest_NQR_line_MHz": 0.0074}, "H2": {"Vzz_1e21_V_per_m2": 1.12, "asymmetry": 0.2, "isotope": "2H", "quadrupole_coupling_size_MHz": 0.077, "highest_NQR_line_MHz": 0.062}}}, "ground_state": {"method": "r²SCAN", "program": "dft", "energy_above_hull_meV_per_atom": 79, "magnetic_order": "none"}, "notes_on_the_results": {"notes": ["By Löwdin's projections in the DFT code, Ir's d orbitals hold 8.01 electrons, and dxy + dx²−y² − (dxz + dyz)/2 − dz² is −0.05, with z along the axis of Vzz. These counts move charge from anions to cations, so they compare only between sites with like neighbours, and to about 0.03 electron. A positive imbalance makes Vzz more positive, but uneven p orbitals, which aren't counted, often outweigh it.", "The gradient at Ir is less sure than the known error says."]}, "run_times": {"this_property": ["r²SCAN single point with electric field gradients (12 atoms, 288 k-points): 11 s on 4 vCPUs (Intel Xeon).", "r²SCAN single point (12 atoms, 288 k-points): 12 s on 4 vCPUs (Intel Xeon).", "Together these used 92 vCPU-seconds."]}}